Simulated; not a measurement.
{"formula": "V7Ir6", "space_group": "R-3m", "property": "relaxed structure and formation energy", "method": {"name": "r²SCAN", "program": "dft", "known_error": "On magnetic metals in our tests, it missed measured formation enthalpies by 0.08 eV per atom and volumes by 2% on average. Its competing phases and elements may have used any of our builds. Put on one zero, their energies agreed within 0.13 meV per atom in nine of ten, but about one magnetic run in fifty ended in another state."}, "notes": ["The values with spin–orbit coupling rest on a further run, with no atom moved and the spins started along c. All the others leave it out.", "The hull is built from a list of measured and predicted phases of these elements, in the same method. Most of those were relaxed by a learned potential and then loosely by DFT, which in a few left the potential's cell as it was.", "In our tests the cohesive energies of 22 transition metals missed by 0.4 eV per atom on average, and a compound carries its elements' errors in proportion.", "The states at the Fermi level are averaged over about 0.1 eV.", "A label such as V1 counts that element's sites, in the structure's order.", "The formation energy is relative to bcc V and fcc Ir.", "Our list of phases has no other structure of this formula, so none was compared.", "r²SCAN can give a metal moments that are too large, or that the real one lacks, and can choose the wrong order.", "r²SCAN's large moments on V made several metals' volumes over 5% too large in our tests."], "caution": "Some of these results are doubtful; see the notes after them.", "values": {"formation_energy_eV_per_atom": -0.341, "energy_above_hull_meV_per_atom": 258, "cohesive_energy_eV_per_atom": 6.14, "band_gap_eV": 0.0, "states_at_fermi_level_per_eV_per_atom": 0.71, "unenhanced_sommerfeld_coefficient_mJ_per_K2_per_mol_of_atoms": 1.66, "density_g_per_cm3": 13.29, "volume_Å3_per_atom": 14.52, "magnetic_order": "antiferromagnetic", "kind_of_order_is_decided_in_this_method": true, "net_moment_μB_per_formula_unit": 0.0, "formation_energy_with_spin_orbit_eV_per_atom": -0.348, "band_gap_with_spin_orbit_eV": 0.0, "states_at_fermi_level_with_spin_orbit_per_eV_per_atom": 0.75, "dimensions_of_bonding": 3, "is_polar": false, "nearest_neighbours_Å": {"V–V": 2.14, "V–Ir": 2.48}, "neighbours": {"V1": "6 Ir at 2.48 Å and 6 V at 3.02 Å [icosahedron]", "V2": "6 Ir (3 at 2.56 and 3 at 2.67 Å) and 9 V (3 at 2.98, 3 at 3.13 and 3 at 3.19 Å)", "V3": "7 V (1 at 2.51, 3 at 3.02 and 3 at 3.16 Å) and 9 Ir (3 at 2.89 and 6 at 2.94 Å)", "V4": "8 V (1 at 2.14, 1 at 2.51 and 6 at 3.13 to 3.19 Å) and 6 Ir at 2.79 Å", "Ir": "8 V at 2.48 to 2.94 Å and 4 Ir (2 at 2.53 and 2 at 2.62 Å) [icosahedron]"}, "lowest_mixture_of_other_formulas": [{"formula": "VIr", "space_group": "Cmmm", "share_of_atoms": 0.846, "formation_energy_eV_per_atom": -0.605, "structure_is_from": "the Materials Project"}, {"formula": "V3Ir", "space_group": "Pm-3n", "share_of_atoms": 0.154, "formation_energy_eV_per_atom": -0.563, "structure_is_from": "the Materials Project"}], "energy_above_that_mixture_meV_per_atom": 258}, "structure": {"cell": {"a": 5.15, "c": 24.653}, "sites": [["V", "3a", 0, 0, 0], ["V", "6c", 0, 0, 0.1632], ["V", "6c", 0, 0, 0.3549], ["V", "6c", 0, 0, 0.4566], ["Ir", "18h", 0.1635, 0.8365, 0.7461]], "relaxed_in": "r²SCAN", "before_relaxation": {"source": "a guess, made by putting other elements into a known structure and scaling its cell", "space_group": "R-3m", "cell": {"a": 4.88, "c": 25.793}, "sites": [["V", "3a", 0, 0, 0], ["V", "6c", 0, 0, 0.1668], ["V", "6c", 0, 0, 0.3457], ["V", "6c", 0, 0, 0.4509], ["Ir", "18h", 0.1628, 0.8372, 0.7442]]}}, "notes_on_the_results": {"notes": ["DFT reaches this structure both by itself and after a learned potential has taken the relaxation's first steps. No distortion of lower symmetry was looked for, except any that an order of spins or orbitals brings, so the crystal may be unstable against one.", "In its magnetic order, a distortion shifts atoms by up to 0.02 Å, which is averaged out in the structure that is given."]}, "run_times": {"relaxation_and_ground_state": ["The learned potential PET-OMat, first guess at the structure, which DFT may not use (13 atoms): 9 s on 4 vCPUs (Intel Xeon).", "r²SCAN single point, 14 runs (13 atoms): from 21 s (256 k-points, light settings) to 72 s (256 k-points, spin-polarised, light settings) on 4 vCPUs (Intel Xeon), summing to 9.6 min.", "r²SCAN single point, 30 runs (spin-polarised): from 14 s (13 atoms, 512 k-points) to 1.8 min (26 atoms, 128 k-points, light settings) on 16 vCPUs, summing to 18 min.", "r²SCAN relaxation, 7 runs (spin-polarised): from 25 s (13 atoms, 108 k-points, 10 steps) to 2.0 min (26 atoms, 120 k-points, 6 steps) on 16 vCPUs, summing to 6.9 min.", "r²SCAN single point (13 atoms, 256 k-points, spin-polarised, light settings): 2.4 min on 4 vCPUs (Intel Xeon).", "r²SCAN single point with band energies (26 atoms, 256 k-points, bands at 192 k-points, spin-polarised): 1.9 min on 16 vCPUs (AMD EPYC).", "r²SCAN single point with density of states (26 atoms, 54 k-points, 432-point k-mesh for the density of states, spin-polarised): 36 s on 16 vCPUs (AMD EPYC).", "r²SCAN+SOC single point with density of states (26 atoms, 54 k-points, 432-point k-mesh for the density of states): 3.0 min on 16 vCPUs (AMD EPYC).", "Together these used 9.0 vCPU-hours."]}}